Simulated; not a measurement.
{"formula": "CuMn2Br5", "space_group": "Cm", "property": "relaxed structure and formation energy", "method": {"name": "r²SCAN+U+rVV10 (U = 1.7 eV on Mn)", "program": "dft", "known_error": "On oxides and halides with a U in our tests, it missed measured formation enthalpies by 0.03 eV per atom and volumes by 2% on average. Its competing phases and elements may have used any of our builds. Put on one zero, their energies agreed within 0.13 meV per atom in nine of ten, but about one magnetic run in fifty ended in another state."}, "notes": ["The hull is built from a list of measured and predicted phases of these elements, in the same method. Most of those were relaxed by a learned potential and then loosely by DFT, which in a few left the potential's cell as it was.", "The energies of the metals with a U, and of O₂, F₂ and Cl₂, each have a shift that is fitted to measured formation enthalpies.", "A label such as Br1 counts that element's sites, in the structure's order.", "The formation energy is relative to fcc Cu, Mn's fitted energy and solid Br₂.", "Our list of phases has no other structure of this formula, so none was compared.", "r²SCAN binds monovalent Cu in halides too weakly against divalent Cu and the metal, by 0.3 to 0.5 eV for each Cu atom in our tests against measurement. So it makes the real CuCl, CuBr and CuI unstable, and halides with less Cu too stable.", "Its gap is called direct or indirect in the zone of the magnetic cell, which is twice as large as the crystal's primitive cell and folds its bands.", "In our tests on five chlorides and bromides, the gap in r²SCAN with a U was up to 1.5 eV too narrow.", "r²SCAN+U+rVV10 can choose the wrong magnetic order, or give one to a crystal that really has none."], "caution": "Some of these results are doubtful; see the notes after them.", "structure": {"cell": {"a": 10.858, "b": 7.769, "c": 6.546, "beta": 114.7}, "sites": [["Cu", "2a", 0, 0, 0], ["Mn", "4b", 0.1792, 0.2176, 0.492], ["Br", "2a", 0.0498, 0, 0.6255], ["Br", "2a", 0.3575, 0, 0.5029], ["Br", "2a", 0.7345, 0, 0.7186], ["Br", "4b", 0.0322, 0.2855, 0.0932]], "relaxed_in": "r²SCAN+U+rVV10 (U = 1.7 eV on Mn)", "before_relaxation": {"source": "a calculated one from the Alexandria database", "space_group": "Cm", "cell": {"a": 11.942, "b": 7.867, "c": 6.699, "beta": 115.57}, "sites": [["Cu", "2a", 0, 0, 0], ["Mn", "4b", 0.1738, 0.2133, 0.4668], ["Br", "2a", 0.0819, 0, 0.6466], ["Br", "2a", 0.3347, 0, 0.4679], ["Br", "2a", 0.7478, 0, 0.6699], ["Br", "4b", 0.0215, 0.2837, 0.0849]]}}, "values": {"formation_energy_eV_per_atom": -0.885, "energy_above_hull_meV_per_atom": 148, "band_gap_eV": 2.35, "gap_is_direct": false, "least_direct_gap_eV": 2.6, "density_g_per_cm3": 3.79, "volume_Å3_per_atom": 31.35, "magnetic_order": "antiferromagnetic", "kind_of_order_is_decided_in_this_method": true, "net_moment_μB_per_formula_unit": 0.0, "dimensions_of_bonding": 3, "is_polar": true, "nearest_neighbours_Å": {"Cu–Br": 2.29, "Mn–Br": 2.48}, "neighbours": {"Cu": "4 Br (2 at 2.29, 1 at 2.70 and 1 at 2.72 Å, the nearest two 152° apart) [CuBr₄, with angles of 87, 100, 101 and 152°]", "Mn": "4 Br (1 at 2.48, 1 at 2.55 and 2 at 2.57 Å) [MnBr₄ tetrahedron, angles 94 to 124°]", "Br1": "2 Mn at 2.57 Å and 1 Cu at 2.72 Å", "Br2": "2 Mn at 2.55 Å (83° apart)", "Br3": "2 Mn at 2.57 Å and 1 Cu at 2.70 Å", "Br4": "1 Cu at 2.29 Å and 1 Mn at 2.48 Å (Cu–Br–Mn 92°)"}, "shortest_distances_of_other_pairs_Å": {"Mn–Mn": 3.38, "Cu–Mn": 3.43}, "lowest_mixture_of_other_formulas": [{"formula": "MnBr2", "space_group": "P-3m1", "share_of_atoms": 0.75, "formation_energy_eV_per_atom": -1.259, "structure_is_from": "the Materials Project"}, {"formula": "Cu3Br4", "space_group": "P-43m", "share_of_atoms": 0.219, "formation_energy_eV_per_atom": -0.405, "structure_is_from": "OQMD"}, {"formula": "Cu", "share_of_atoms": 0.031}], "energy_above_that_mixture_meV_per_atom": 148}, "notes_on_the_results": {"notes": ["DFT reaches this structure both by itself and after a learned potential has taken the relaxation's first steps. No distortion of lower symmetry was looked for, except any that an order of spins or orbitals brings, so the crystal may be unstable against one.", "The crystal's relaxation moved far from the starting structure.", "Through its 4 Br, Cu shares corners with 6 Mn. Through its 4 Br, Mn shares an edge with 1 Mn, and corners with 3 Cu and 1 Mn (Mn–Br–Mn 117°).", "Occupations of the d shells' natural orbitals, out of 1 for each spin, with U = 1.7 eV on Mn: Mn, majority 1.00 × 4, 0.99 and minority 0.09, 0.08, 0.06, 0.03 × 2."]}, "run_times": {"relaxation_and_ground_state": ["The learned potential PET-OMat, first guess at the structure, which DFT may not use (8 atoms): 15 s on 4 vCPUs (AMD EPYC).", "r²SCAN+U+rVV10 single point, 15 runs (spin-polarised): from 6 s (8 atoms, 24 k-points, light settings) to 13 s (16 atoms, 15 k-points, light settings) on 4 vCPUs (AMD EPYC), summing to 2.3 min.", "r²SCAN+U+rVV10 single point, 9 runs (spin-polarised): from 6 s (8 atoms, 75 k-points, light settings) to 20 s (8 atoms, 150 k-points) on 16 vCPUs, summing to 95 s.", "r²SCAN+U+rVV10 relaxation, 5 runs (spin-polarised): from 4 s (8 atoms, 36 k-points, 2 steps) to 37 s (8 atoms, 36 k-points, 10 steps) on 16 vCPUs, summing to 76 s.", "r²SCAN+U+rVV10 single point with band energies, 4 runs (16 atoms, 80 k-points, spin-polarised): from 15 s (bands at 15 k-points) to 39 s (bands at 20 k-points) on 16 vCPUs, summing to 95 s.", "Together these used 81 vCPU-minutes."]}}